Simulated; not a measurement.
{"formula": "Y3CuAl3Ge2", "space_group": "P-62m", "property": "relaxed structure and formation energy", "method": {"name": "r²SCAN", "program": "dft", "known_error": "On alloys and other crystals with few anions or none in our tests, it missed measured formation enthalpies by 0.05 eV per atom and volumes by 1.5% on average. Its competing phases and elements may have used any of our builds. Put on one zero, their energies agreed within 0.13 meV per atom in nine of ten, but about one magnetic run in fifty ended in another state."}, "notes": ["A learned potential took the relaxation's first steps, and DFT finished it. No distortion of lower symmetry was looked for, except any that an order of spins or orbitals brings, so the crystal may be unstable against one.", "The hull is built from a list of measured and predicted phases of these elements, in the same method. Most of those were relaxed by a learned potential and then loosely by DFT, which in a few left the potential's cell as it was.", "In our tests the cohesive energies of 22 transition metals missed by 0.4 eV per atom on average, and a compound carries its elements' errors in proportion.", "The states at the Fermi level are averaged over about 0.1 eV.", "The formation energy is relative to hcp Y (ferromagnetic in r²SCAN, unlike the real metal; the moments lower that metal by about 40 meV per Y atom), fcc Cu, fcc Al and diamond Ge.", "Our list of phases has no other structure of this formula, so none was compared."], "structure": {"cell": {"a": 6.996, "c": 4.164}, "sites": [["Y", "3f", 0.4027, 0, 0], ["Cu", "1a", 0, 0, 0], ["Al", "3g", 0.7698, 0, 0.5], ["Ge", "2d", "1/3", "2/3", 0.5]], "relaxed_in": "r²SCAN", "before_relaxation": {"source": "a calculated one from the Alexandria database", "space_group": "P-62m", "cell": {"a": 7.041, "c": 4.172}, "sites": [["Y", "3f", 0.4028, 0, 0], ["Cu", "1a", 0, 0, 0], ["Al", "3g", 0.769, 0, 0.5], ["Ge", "2d", "1/3", "2/3", 0.5]]}}, "values": {"formation_energy_eV_per_atom": -0.73, "energy_above_hull_meV_per_atom": 0, "cohesive_energy_eV_per_atom": 4.6, "band_gap_eV": 0.0, "states_at_fermi_level_per_eV_per_atom": 0.37, "unenhanced_sommerfeld_coefficient_mJ_per_K2_per_mol_of_atoms": 0.88, "density_g_per_cm3": 5.23, "volume_Å3_per_atom": 19.61, "magnetic_order": "none", "dimensions_of_bonding": 3, "is_polar": false, "nearest_neighbours_Å": {"Cu–Al": 2.63, "Al–Ge": 2.76, "Y–Cu": 2.82}, "neighbours": {"Y": "1 Cu at 2.82 Å, 4 Ge at 2.98 Å, 6 Al (4 at 3.21 and 2 at 3.31 Å) and 4 Y at 3.69 Å", "Cu": "6 Al at 2.63 Å and 3 Y at 2.82 Å", "Al": "2 Cu at 2.63 Å, 2 Ge at 2.76 Å, 2 Al at 2.79 Å and 6 Y (4 at 3.21 and 2 at 3.31 Å)", "Ge": "3 Al at 2.76 Å and 6 Y at 2.98 Å"}, "lowest_mixture_of_other_formulas": [{"formula": "YGe", "space_group": "Cmcm", "share_of_atoms": 0.333, "formation_energy_eV_per_atom": -0.977, "structure_is_from": "the Materials Project"}, {"formula": "Y3Cu2Al7", "space_group": "R-3m", "share_of_atoms": 0.333, "formation_energy_eV_per_atom": -0.539, "structure_is_from": "the Materials Project"}, {"formula": "YCu2Al3", "space_group": "P6/mmm", "share_of_atoms": 0.167, "formation_energy_eV_per_atom": -0.483, "structure_is_by_analogy": true}, {"formula": "YAlGe", "space_group": "Cmcm", "share_of_atoms": 0.167, "formation_energy_eV_per_atom": -0.724, "structure_is_from": "the Materials Project"}], "energy_above_that_mixture_meV_per_atom": -23}, "notes_on_the_results": {"notes": ["The relaxed crystal is itself among the listed phases, one from Alexandria.", "No lower state came from starting with parallel or opposed spins."]}, "run_times": {"relaxation_and_ground_state": ["The learned potential PET-MAD, first guess at the structure, which DFT may not use (9 atoms): 13 s on 4 vCPUs (AMD EPYC).", "r²SCAN single point, 11 runs: from 11 s (9 atoms, 225 k-points, light settings) to 34 s (18 atoms, 5×5×5 k-mesh, spin-polarised, light settings) on 4 vCPUs (AMD EPYC), summing to 3.2 min.", "r²SCAN single point, 3 runs (18 atoms, spin-polarised, light settings): from 23 s (180 k-points) to 30 s (162 k-points) on 16 vCPUs (AMD EPYC), summing to 76 s.", "r²SCAN relaxation (9 atoms, 243 k-points, 5 steps): 18 s on 4 vCPUs (AMD EPYC).", "r²SCAN relaxation (9 atoms, 588 k-points, 4 steps): 13 s on 16 vCPUs (AMD EPYC).", "r²SCAN single point with band energies (9 atoms, 360 k-points, bands at 134 k-points): 11 s on 16 vCPUs (AMD EPYC).", "Together these used 42 vCPU-minutes."]}}